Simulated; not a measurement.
{"formula": "LaCe2PbSn6", "space_group": "Cmmm", "property": "Mössbauer parameters", "of": {"nucleus": "119Sn"}, "method": {"name": "r²SCAN", "program": "dft", "known_error": "In our tests its isomer shifts missed 27 measured ones by 0.12 mm/s on average, and its splittings were typically a quarter off, and too large for tin(II)."}, "notes": ["The parameters are for atoms at rest. Velocities are for the γ ray of 23.87 keV. The splitting has the sign of eQVzz, for the excited level's tabulated quadrupole moment Q of −132 mb (Stone, IAEA, INDC(NDS)-0833, 2021). A site's number counts its element's sites in the structure's order.", "The hyperfine field rests on the calculated magnetic order, leaves out its orbital and dipolar parts, and isn't given as a value. At Sb in Pd₂MnSb it was 15% too large (Phys. Rev. C 13, OSTI 7362589).", "The isomer shift is against CaSnO₃ or SnO₂, from the density at the nucleus by a straight line that is fitted to the measured shifts of 27 sites. How well it ranks similar crystals hasn't been tested.", "Spin–orbit coupling is left out, which can move the gradients at and beside Ce, Pb and Sn. In our tests it moved some heavy elements' by next to nothing, and Bi's in Bi₂Se₃ by over half.", "The gradients are those of the magnetic state, whose order, uneven filling of the orbitals or slight distortion can give a site a gradient or an asymmetry that the structure's symmetry forbids.", "Where the asymmetry is near 1, the signs and Vzz's axis say little.", "The remaining notes are on the crystal's structure and ground state.", "r²SCAN leaves the 4f electron of trivalent Ce at the Fermi level, which can make an insulator a metal. A partly filled 4f shell has several states in r²SCAN, and a calculation can end in one that is up to 0.1 eV per atom above the lowest.", "r²SCAN can give a metal moments that are too large, or that the real one lacks, and can choose the wrong order."], "caution": "The crystal's structure or ground state is in some doubt; see the notes after the results.", "structure": {"cell": {"a": 4.592, "b": 26.324, "c": 4.692}, "sites": [["La", "2a", 0, 0, 0], ["Ce", "4i", 0, 0.1854, 0], ["Pb", "2c", 0.5, 0, 0.5], ["Sn", "4i", 0, 0.4036, 0], ["Sn", "4j", 0, 0.0977, 0.5], ["Sn", "4j", 0, 0.2876, 0.5]], "relaxed_in": "r²SCAN", "starting_structure": "a calculated one from the Open Quantum Materials Database"}, "values": {"sites": {"Sn1": {"isomer_shift_mm_per_s": 2.35, "quadrupole_splitting_mm_per_s": -1.69, "Vzz_1e21_V_per_m2": 19.4, "asymmetry": 0.55, "Vzz_axis": "along c", "contact_hyperfine_field_T": null}, "Sn2": {"isomer_shift_mm_per_s": 2.34, "quadrupole_splitting_mm_per_s": -1.5, "Vzz_1e21_V_per_m2": 17.3, "asymmetry": 0.51, "Vzz_axis": "along a", "contact_hyperfine_field_T": null}, "Sn3": {"isomer_shift_mm_per_s": 2.22, "quadrupole_splitting_mm_per_s": 1.73, "Vzz_1e21_V_per_m2": -18.9, "asymmetry": 0.81, "Vzz_axis": "along c", "contact_hyperfine_field_T": null}}, "mean_isomer_shift_mm_per_s": 2.31}, "ground_state": {"method": "r²SCAN", "program": "dft", "energy_above_hull_meV_per_atom": 18, "magnetic_order": "antiferromagnetic", "kind_of_order_is_decided_in_this_method": false}, "notes_on_the_results": {"notes": ["At Sn1 the calculation gives a contact hyperfine field of size 0.5 T.", "At Sn2 the calculation gives a contact hyperfine field of zero.", "At Sn3 the calculation gives a contact hyperfine field of zero.", "By Löwdin's projections, Sn1's valence shell holds 1.48 s and 2.54 p electrons, of which the p orbital along the axis of Vzz holds 0.72 electrons, and the two across it 0.91 each on average; Sn2's valence shell holds 1.49 s and 2.54 p electrons, of which the p orbital along the axis of Vzz holds 0.73 electrons, and the two across it 0.91 each on average; Sn3's valence shell holds 1.45 s and 2.70 p electrons, of which the p orbital along the axis of Vzz holds 1.07 electrons, and the two across it 0.82 each on average. These counts move charge from anions to cations, so they compare only between sites with like neighbours, and to about 0.03 electron. In our tests such counts followed large changes of a gradient, but not always those of about 10%. In a few test crystals an s electron was worth about +3.6 mm/s of shift, and a p electron −0.4.", "The remaining notes are on the crystal's structure and ground state.", "The magnetic order is undecided, since the lowest states are too close to rank with confidence."]}, "run_times": {"this_property": ["r²SCAN single point with electric field gradients, 2 runs (20 atoms, spin-polarised): 4.2 min (180 k-points) and 5.4 min (384 k-points) on 16 vCPUs (Intel Xeon).", "r²SCAN single point (20 atoms, 240 k-points, spin-polarised): 3.8 min on 16 vCPUs (Intel Xeon).", "Together these used 3.6 vCPU-hours."]}}